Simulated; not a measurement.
{"formula": "HoNi2B2C", "space_group": "I4/mmm", "property": "optical response and colour of a metal", "method": {"name": "r²SCAN", "program": "our DFT code", "known_error": "In our tests on 21 metals, its reflectance near 633 nm missed the measured one by 4 percentage points in the median, but by 19 to 28 in copper, TiN and AuAl₂, and in an earlier test by 38 in VN."}, "notes": ["The spectrum is that of independent particles, without local fields or spin–orbit coupling. The free electrons' damping isn't calculated, but taken as 0.1 eV. The transitions between bands are smeared by 0.1 eV, and their lifetimes, which would smooth peaks and dips, are left out.", "A reflectance is a flat surface's at normal incidence, and the colour is that of its mirror reflection in daylight. They and ε are means over polarisations. The film is free-standing and has that mean ε, and the sunlight is AM1.5G. The sphere is far smaller than the wavelength, and a value for a range is a mean over photon energy. The dip is the lowest clear local minimum from 390 to 750 nm, and its place is only rough.", "The 4f electrons of Ho are held in the core, so every transition from or to them is missing.", "The lowest plasmon is taken as the first energy at which ε₁ rises through zero with an ε₂ under 2, or under 5 if that zero is sharp. The strongest peak of energy loss can lie far higher. Over 8 eV ε₁ often grazes zero, so the plasmon can be many eV wide, and another zero could have counted. Its energy hasn't been tested against measurement.", "The remaining notes are on the crystal's structure and ground state.", "Ho is calculated as trivalent, with its 4f electrons held in the core, so their moment and levels are left out. Its PAW file is pslibrary's, regenerated with an added f projector that was set by agreement with VASP."], "structure": {"cell": {"a": 3.5, "c": 10.408}, "sites": [["Ho", "2a", 0, 0, 0], ["Ni", "4d", 0, 0.5, 0.25], ["B", "4e", 0, 0, 0.3568], ["C", "2b", 0, 0, 0.5]], "relaxed_in": "r²SCAN", "starting_structure": "a calculated one from the Materials Project"}, "values": {"unscreened_plasma_energy_of_free_electrons_eV": 4.75, "least_unscreened_plasma_energy_over_polarisations_eV": 4.44, "polarisation_of_plasmon_and_onset": "none, as they are those of the mean ε", "lowest_plasmon_eV": 19.33, "interband_onset_eV": null, "reflectance_percent": {"450 nm": 52, "550 nm": 49, "633 nm": 52, "650 nm": 53}, "permittivity_at_633_nm": {"ε1": 1.8, "ε2": 18}, "dip_in_reflectance": {"wavelength_nm": 500, "reflectance_percent": 47}, "interband_ε2": {"0.5 eV": 16, "0.75 eV": 22, "1 eV": 22, "1.25 eV": 18, "1.5 eV": 18, "2 eV": 17, "3 eV": 12, "5 eV": 5.5}, "colour_CIELAB": {"L*": 76, "a*": 4, "b*": -1, "C*": 4}, "sunlight_absorbed_by_an_opaque_piece_percent": 45, "daylight_through_a_10_nm_film_percent": 26, "width_of_hyperbolic_range_eV": 0.0, "absorption_of_a_small_sphere_in_water_um2_per_um3": {"400 to 700 nm": 17, "700 to 1350 nm": 6.8}, "mean_interband_ε2_from_800_to_2500_nm": 19}, "ground_state": {"method": "r²SCAN", "program": "our DFT code", "energy_above_hull_meV_per_atom": 0, "magnetic_order_without_4f_moments": "none"}, "notes_on_the_results": {"notes": ["The free electrons' plasma energy is 4.75 eV (4.9 across c and 4.4 along c). The mean ε₁ first rises through zero at 1.32 eV, but with an ε₂ of 18 that is too damped to count as a plasmon. The lowest zero that is sharp, or has little loss, is the plasmon at 19.33 eV.", "Up to 8 eV, the mean ε₂ of the transitions between bands has a local peak of 24 at 0.9 eV. It is already over 1 at 0.3 eV, the lowest energy that is looked at, so no onset is given. A clear window, in which it stays under 1 just above the plasmon, is looked for only where the plasmon lies under 5 eV.", "At 633 nm, by axis, ε is −2.5 + 14i across c and 11 + 26i along c. Depending on the polarisation, it reflects 52% across c and 54% along c, a contrast of 2 points.", "The absorption of a small sphere of it in water has no strong, clear peak between 0.5 and 5 eV, but rises to 55 μm² per μm³ by 5 eV. The sphere's plasmon needs ε₁ near −3.5 and a small ε₂.", "From 3.48 eV to 5.08 eV, ε₁ is negative for one polarisation and positive for another, and that is the widest of several such stretches. But to count as hyperbolic it has to be larger in size than ε₂ in both, and no such range is 0.05 eV wide. Within that stretch it comes nearest at 4.42 eV, where ε is 1.7 + 5.9i across c and −1.5 + 5.1i along c."]}, "run_times": {"this_property": ["Our DFT code, r²SCAN single point with independent-particle optics (6 atoms, 972 k-points, 37 empty bands): 6.0 min on 4 vCPUs (AMD EPYC)."]}}